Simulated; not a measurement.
{"material": "amorphous Zn₀.₈Ti₀.₂O₁.₂ on GaN", "family": "amorphous insulators on GaN and silicon carbide", "design": {"channel": "GaN", "host": "Zn", "guest": "Ti", "share": 0.2, "nitrogen": 0}, "what": "one cell of amorphous Zn₀.₈Ti₀.₂O₁.₂", "formula": "Ti12Zn48O72", "method": "Quenched from the melt with the learned potential PET-MAD, which also gave the vibrations, and relaxed with its cell in r²SCAN (our DFT code). The gap with vibrations is from one snapshot, so its difference from the gap at rest is noisy. A gap is at Γ. It passes over one filled level for every 20 anions, and up to as many empty ones that are spread over fewer than ten atoms. The optical permittivity is from r²SCAN in VASP.", "check_against_measurements": {"summary": "Barriers for holes were compared with 18 photoemission values from three groups, mostly of simple oxides on GaN. A change of insulator within one group's values was 0.63 eV off, against 1.03 eV for predicting no change, but among the metal oxides alone it was hardly better than predicting no change. Barriers for electrons failed the same check (1.6 eV off, no better than no change), and oxynitrides, the interface's own dipole and the other properties are unchecked.", "properties": {"barrier for holes": {"bar": "missed, with an error in a change of 0.63 eV, where 0.5 was allowed and predicting no change gives 1.03", "least_change_taken_as_resolved": "0.65 eV"}}, "failed": {"barrier for electrons": "an error in a change of 1.63 eV, against a bar of 0.50 and 1.60 for predicting no change"}}, "known_limit": "Against 12 measured cases on GaN and SiC, ten of this method's conduction edges were within about 0.8 eV, as often high as low. MgO's was about 3 eV too low, and that of an oxide of Al and Ti 1.5 eV too high. So a change in the barrier for electrons between insulators was no better than predicting none.", "caveats": ["By our own rule, a cell is partly crystallised if its cations' strongest Bragg peak is over half a perfect crystal's. Glassy ones have 0.15 to 0.4 of it, and some lie between.", "The hybrid's gaps of these glasses can miss those of real films by about 2 eV either way. Silica's is 9.9 eV against a measured 8.9 (Afanas'ev and Stesmans, 2000), and MgO's barriers on GaN are 2.3 eV for holes and 0.1 for electrons, against a measured 1.2 and 2.8 (Supardan and colleagues, 2019)."], "quench_ps": 15.6, "partly_crystallised": false, "density_g_cm3": 4.995, "optical_permittivity_zz": 4.254, "gap_ev": {"r2scan": 2.322, "hse06": 3.531, "dielectric_dependent_pbe0": 4.119, "dielectric_dependent_pbe0_with_vibrations": 3.918}, "cations": {"Ti": {"anions_around": 5.333, "median_bond_angstrom": 1.923}, "Zn": {"anions_around": 4.083, "median_bond_angstrom": 1.987}}, "largest_force_left_ev_angstrom": 0.021, "structure_from_learned_potential": {"lattice_angstrom": [[11.751, 0.0, 0.0], [0.0, 11.751, 0.0], [0.0, 0.0, 11.751]], "sites_fractional": [["Zn", 0.1821, 0.2683, 0.5163], ["Zn", 0.8166, 0.8948, 0.288], ["Zn", 0.8999, 0.5269, 0.0937], ["O", 0.6051, 0.2736, 0.0756], ["O", 0.8806, 0.163, 0.0276], ["Ti", 0.3625, 0.2808, 0.0444], ["Zn", 0.7223, 0.1579, 0.0571], ["Ti", 0.6787, 0.6978, 0.1318], ["Zn", 0.7147, 0.5626, 0.6526], ["O", 0.416, 0.9553, 0.481], ["O", 0.9396, 0.6083, 0.4483], ["Ti", 0.5583, 0.0251, 0.4803], ["O", 0.3679, 0.5468, 0.6784], ["O", 0.8329, 0.0469, 0.6568], ["O", 0.6056, 0.3413, 0.2974], ["O", 0.3573, 0.318, 0.69], ["O", 0.4275, 0.183, 0.9305], ["O", 0.0677, 0.9128, 0.4402], ["Zn", 0.8936, 0.9397, 0.769], ["Zn", 0.9594, 0.0088, 0.0467], ["Ti", 0.0273, 0.7592, 0.4459], ["O", 0.2654, 0.8716, 0.6091], ["Zn", 0.1408, 0.1506, 0.1195], ["O", 0.6616, 0.1453, 0.5327], ["O", 0.7057, 0.6789, 0.2938], ["Zn", 0.9312, 0.2975, 0.1274], ["Zn", 0.2303, 0.4255, 0.7159], ["O", 0.2005, 0.584, 0.0357], ["O", 0.3727, 0.9123, 0.9845], ["Zn", 0.7975, 0.9027, 0.5406], ["O", 0.2416, 0.7551, 0.8188], ["Zn", 0.3808, 0.6912, 0.2738], ["O", 0.2877, 0.2636, 0.3955], ["Zn", 0.0153, 0.2411, 0.3799], ["Zn", 0.9342, 0.7568, 0.986], ["Zn", 0.8379, 0.3941, 0.3426], ["Zn", 0.0836, 0.9804, 0.2953], ["Zn", 0.4042, 0.8019, 0.5588], ["O", 0.8316, 0.3726, 0.838], ["O", 0.4958, 0.1481, 0.3802], ["Ti", 0.7275, 0.3301, 0.7318], ["Zn", 0.3649, 0.5487, 0.0673], ["O", 0.4498, 0.4133, 0.4632], ["O", 0.8662, 0.7978, 0.4134], ["Zn", 0.9979, 0.2497, 0.6684], ["Zn", 0.9273, 0.6932, 0.7007], ["O", 0.2828, 0.7708, 0.1633], ["O", 0.1227, 0.6991, 0.3347], ["O", 0.2173, 0.0369, 0.2219], ["Zn", 0.3702, 0.3933, 0.3115], ["Zn", 0.9721, 0.4672, 0.5549], ["Zn", 0.955, 0.4912, 0.8304], ["O", 0.1308, 0.4806, 0.8316], ["Ti", 0.3207, 0.0184, 0.603], ["Zn", 0.0637, 0.0165, 0.5704], ["Zn", 0.6159, 0.3976, 0.4541], ["O", 0.4345, 0.6429, 0.9461], ["Zn", 0.3506, 0.8866, 0.822], ["O", 0.4349, 0.6952, 0.4376], ["O", 0.749, 0.4929, 0.4343], ["Zn", 0.1326, 0.0597, 0.8372], ["O", 0.8349, 0.2833, 0.6264], ["O", 0.6212, 0.7721, 0.9923], ["Ti", 0.6412, 0.8011, 0.7115], ["O", 0.2936, 0.0364, 0.771], ["O", 0.8677, 0.9092, 0.939], ["Zn", 0.0463, 0.5397, 0.3322], ["O", 0.4015, 0.2688, 0.1969], ["O", 0.3974, 0.4101, 0.9862], ["Zn", 0.339, 0.1263, 0.2949], ["Ti", 0.8169, 0.1464, 0.5196], ["O", 0.5958, 0.4275, 0.8384], ["Zn", 0.2303, 0.9186, 0.0858], ["Ti", 0.5628, 0.1997, 0.2415], ["O", 0.6196, 0.5595, 0.0854], ["O", 0.6534, 0.2043, 0.7884], ["O", 0.3545, 0.5344, 0.2317], ["Zn", 0.5807, 0.7605, 0.3836], ["O", 0.6284, 0.9277, 0.5958], ["O", 0.6173, 0.9217, 0.3727], ["O", 0.0013, 0.1622, 0.5233], ["O", 0.0549, 0.7276, 0.5957], ["Zn", 0.4671, 0.0426, 0.013], ["O", 0.0545, 0.953, 0.7267], ["O", 0.6957, 0.1203, 0.2225], ["O", 0.8165, 0.812, 0.6833], ["O", 0.2118, 0.1067, 0.5529], ["O", 0.0232, 0.2047, 0.2236], ["O", 0.8804, 0.5349, 0.674], ["Zn", 0.4431, 0.7757, 0.0474], ["Zn", 0.4835, 0.4258, 0.7168], ["O", 0.1068, 0.3738, 0.6123], ["O", 0.6333, 0.0333, 0.9954], ["Zn", 0.575, 0.9372, 0.2117], ["Zn", 0.5689, 0.2887, 0.9176], ["Zn", 0.6707, 0.0601, 0.7096], ["O", 0.6512, 0.6577, 0.7739], ["O", 0.8298, 0.0186, 0.4236], ["O", 0.0689, 0.7914, 0.0783], ["Zn", 0.9364, 0.2612, 0.9048], ["Zn", 0.4155, 0.2541, 0.5191], ["O", 0.9811, 0.6632, 0.8588], ["O", 0.5206, 0.7681, 0.2002], ["O", 0.2072, 0.2805, 0.0429], ["O", 0.9797, 0.4042, 0.0039], ["O", 0.9413, 0.9817, 0.2111], ["Zn", 0.3852, 0.1783, 0.7692], ["O", 0.6798, 0.6925, 0.5363], ["Zn", 0.3842, 0.665, 0.7907], ["Zn", 0.1434, 0.4268, 0.9931], ["O", 0.4522, 0.1181, 0.6178], ["Ti", 0.7831, 0.6458, 0.4268], ["Zn", 0.1442, 0.8144, 0.7014], ["O", 0.121, 0.0269, 0.003], ["O", 0.8201, 0.4086, 0.1807], ["Zn", 0.5886, 0.5774, 0.9153], ["O", 0.4732, 0.0606, 0.1767], ["O", 0.4699, 0.7985, 0.7162], ["Zn", 0.148, 0.641, 0.8858], ["O", 0.6334, 0.4174, 0.624], ["Zn", 0.6539, 0.416, 0.1542], ["Ti", 0.1429, 0.6844, 0.1544], ["Zn", 0.8531, 0.1131, 0.2735], ["O", 0.0038, 0.4023, 0.4016], ["O", 0.8368, 0.2371, 0.3847], ["Ti", 0.7066, 0.9013, 0.9794], ["O", 0.7262, 0.8749, 0.1478], ["O", 0.0331, 0.5697, 0.1778], ["O", 0.6631, 0.9113, 0.8171], ["O", 0.8236, 0.6706, 0.0741], ["O", 0.0475, 0.1972, 0.81], ["Zn", 0.4133, 0.5579, 0.5226]]}, "structure_after_r2scan": {"lattice_angstrom": [[11.737, 0.157, 0.205], [0.157, 11.857, -0.002], [0.205, -0.002, 11.626]], "sites_fractional": [["Zn", 0.179, 0.2594, 0.5142], ["Zn", 0.8069, 0.9001, 0.2901], ["Zn", 0.8983, 0.5283, 0.0925], ["O", 0.6097, 0.2756, 0.075], ["O", 0.881, 0.1627, 0.0242], ["Ti", 0.3585, 0.2823, 0.0459], ["Zn", 0.7222, 0.1533, 0.0532], ["Ti", 0.6771, 0.6991, 0.1313], ["Zn", 0.7169, 0.5583, 0.6517], ["O", 0.4285, 0.9503, 0.482], ["O", 0.9377, 0.6107, 0.4515], ["Ti", 0.5662, 0.0267, 0.4847], ["O", 0.3692, 0.5455, 0.6811], ["O", 0.835, 0.0484, 0.6587], ["O", 0.6078, 0.3417, 0.2988], ["O", 0.3614, 0.3143, 0.6896], ["O", 0.4265, 0.1835, 0.9317], ["O", 0.0671, 0.9091, 0.4394], ["Zn", 0.8961, 0.9384, 0.7686], ["Zn", 0.9572, 0.0057, 0.0448], ["Ti", 0.0266, 0.7582, 0.4454], ["O", 0.2712, 0.87, 0.6083], ["Zn", 0.1378, 0.1477, 0.1162], ["O", 0.662, 0.1493, 0.537], ["O", 0.7064, 0.6842, 0.2949], ["Zn", 0.9259, 0.2967, 0.1235], ["Zn", 0.2308, 0.4187, 0.7125], ["O", 0.1982, 0.5812, 0.033], ["O", 0.3738, 0.9138, 0.9857], ["Zn", 0.8045, 0.9068, 0.5422], ["O", 0.2418, 0.7554, 0.8197], ["Zn", 0.3731, 0.6916, 0.2762], ["O", 0.2892, 0.2622, 0.3941], ["Zn", 0.0129, 0.2434, 0.3772], ["Zn", 0.9347, 0.7581, 0.9854], ["Zn", 0.8376, 0.3991, 0.3444], ["Zn", 0.0762, 0.9813, 0.2941], ["Zn", 0.414, 0.7995, 0.5616], ["O", 0.8268, 0.372, 0.8409], ["O", 0.4993, 0.1507, 0.3836], ["Ti", 0.725, 0.3298, 0.736], ["Zn", 0.3633, 0.5487, 0.0683], ["O", 0.4477, 0.4127, 0.4631], ["O", 0.8657, 0.8, 0.4127], ["Zn", 0.9977, 0.2493, 0.667], ["Zn", 0.9287, 0.6893, 0.7008], ["O", 0.2796, 0.7679, 0.1595], ["O", 0.1237, 0.6948, 0.3321], ["O", 0.2143, 0.0378, 0.2224], ["Zn", 0.3665, 0.3955, 0.3135], ["Zn", 0.9752, 0.4675, 0.5536], ["Zn", 0.9541, 0.4893, 0.8318], ["O", 0.1318, 0.4788, 0.8298], ["Ti", 0.3251, 0.0146, 0.6017], ["Zn", 0.0669, 0.0151, 0.568], ["Zn", 0.6159, 0.4016, 0.4546], ["O", 0.4352, 0.6429, 0.9486], ["Zn", 0.35, 0.8842, 0.8239], ["O", 0.4361, 0.6931, 0.4367], ["O", 0.7455, 0.5012, 0.4355], ["Zn", 0.1328, 0.0572, 0.8347], ["O", 0.8366, 0.2844, 0.6281], ["O", 0.6173, 0.7732, 0.9955], ["Ti", 0.6468, 0.7949, 0.7113], ["O", 0.2964, 0.0342, 0.771], ["O", 0.867, 0.9091, 0.9385], ["Zn", 0.048, 0.5413, 0.3309], ["O", 0.4045, 0.2741, 0.1961], ["O", 0.3905, 0.4098, 0.9835], ["Zn", 0.3377, 0.1269, 0.2912], ["Ti", 0.8161, 0.1504, 0.522], ["O", 0.5931, 0.4268, 0.8398], ["Zn", 0.2285, 0.9176, 0.0867], ["Ti", 0.5633, 0.2045, 0.2441], ["O", 0.6187, 0.5615, 0.0884], ["O", 0.6539, 0.2032, 0.7911], ["O", 0.3469, 0.5361, 0.2346], ["Zn", 0.5736, 0.7676, 0.3731], ["O", 0.6346, 0.9329, 0.5979], ["O", 0.628, 0.923, 0.3693], ["O", 0.0052, 0.1619, 0.5204], ["O", 0.0588, 0.7256, 0.5947], ["Zn", 0.4639, 0.0428, 0.0148], ["O", 0.0573, 0.9525, 0.7259], ["O", 0.6956, 0.1197, 0.2218], ["O", 0.8219, 0.8128, 0.6836], ["O", 0.2152, 0.0999, 0.5478], ["O", 0.0148, 0.2019, 0.2204], ["O", 0.8827, 0.5334, 0.6773], ["Zn", 0.4414, 0.7755, 0.0498], ["Zn", 0.4817, 0.4233, 0.7194], ["O", 0.1069, 0.3717, 0.6099], ["O", 0.6312, 0.0335, 0.9954], ["Zn", 0.5729, 0.9422, 0.2124], ["Zn", 0.5659, 0.2883, 0.9195], ["Zn", 0.672, 0.0565, 0.7174], ["O", 0.6599, 0.6566, 0.7799], ["O", 0.8328, 0.0243, 0.4247], ["O", 0.0672, 0.7921, 0.075], ["Zn", 0.9356, 0.2618, 0.9011], ["Zn", 0.4172, 0.2531, 0.517], ["O", 0.9821, 0.6604, 0.8583], ["O", 0.5157, 0.773, 0.2052], ["O", 0.2036, 0.2814, 0.0488], ["O", 0.9787, 0.4042, 0.0003], ["O", 0.9369, 0.9799, 0.2101], ["Zn", 0.3877, 0.1737, 0.7692], ["O", 0.6814, 0.6973, 0.5476], ["Zn", 0.3863, 0.663, 0.7927], ["Zn", 0.1426, 0.4265, 0.9924], ["O", 0.4533, 0.1135, 0.6161], ["Ti", 0.782, 0.6526, 0.4293], ["Zn", 0.1469, 0.8117, 0.698], ["O", 0.1201, 0.0247, 0.002], ["O", 0.819, 0.4118, 0.1812], ["Zn", 0.591, 0.5763, 0.9176], ["O", 0.4692, 0.0642, 0.1803], ["O", 0.4757, 0.7943, 0.7177], ["Zn", 0.1487, 0.6378, 0.8804], ["O", 0.6343, 0.4178, 0.6246], ["Zn", 0.6547, 0.4165, 0.152], ["Ti", 0.1394, 0.6836, 0.1501], ["Zn", 0.8521, 0.1172, 0.273], ["O", 0.0036, 0.404, 0.3972], ["O", 0.8351, 0.2425, 0.3869], ["Ti", 0.7044, 0.9001, 0.9785], ["O", 0.7237, 0.874, 0.1454], ["O", 0.0251, 0.577, 0.1771], ["O", 0.6622, 0.908, 0.8172], ["O", 0.8209, 0.6704, 0.0682], ["O", 0.0535, 0.1985, 0.807], ["Zn", 0.414, 0.558, 0.5226]]}, "run_times": ["r²SCAN and HSE06 on the channel's crystal in our DFT code (4 atoms): 11 s on 16 vCPUs (Intel Xeon).", "melt, quench and vibrations of the glass with PET-MAD, 6 runs (132 atoms): 2,173 to 2,420 s each on 4 vCPUs (AMD EPYC).", "r²SCAN relaxation of the glass in our DFT code, 6 runs (132 atoms): 250 to 1,624 s each on 16 vCPUs (AMD EPYC, Intel Xeon).", "levels of the glass in our DFT code, once with HSE06 and twice with dielectric-dependent PBE0, 6 runs (132 atoms): 538 to 2,288 s each on 16 vCPUs (AMD EPYC, Intel Xeon).", "melt and quench of the insulator on the channel with PET-MAD, 10 runs (309 atoms): 741 to 1,540 s each on 16 vCPUs (AMD EPYC, Intel Xeon).", "r²SCAN relaxation of the stack in our DFT code, 10 runs (399 atoms): 475 to 1,483 s each on 16 vCPUs (AMD EPYC, Intel Xeon)."]}